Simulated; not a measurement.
{"formula": "Bi3NbO7", "space_group": "P-1", "property": "refractive index and optical absorption", "method": {"name": "r²SCAN with spin–orbit coupling, by independent particles, with the shift that would give HSE06's gap without the coupling, and without excitons, local fields or phonons", "program": "dft", "known_error": "In our tests it missed 15 measured gaps of compounds of Tl, Pb or Bi by 0.4 eV on average, mostly too low, and eight refractive indices were 4% too high."}, "notes": ["Each transition is smeared by 0.1 eV, which limits how well an onset is placed.", "The onsets share the error of HSE06's gap. In our tests on 25 oxides of early transition metals to which it gave 2 to 4 eV, HSE06 missed the measured gap, mostly an edge of absorption, by 0.4 eV on average, and was usually too wide.", "The remaining notes are on the crystal's structure and ground state.", "With spin–orbit coupling a gap in r²SCAN is usually too narrow, so it needn't be nearer the real one than the gap without."], "values": {"refractive_index_at_long_wavelengths": 2.44, "electronic_permittivity": 5.96, "refractive_index_at_589_nm": 2.57, "refractive_index_at_589_nm_by_polarisation": {"at 30° from c": 2.54, "at 43° from b": 2.58, "at 50° from a": 2.6}, "birefringence_at_long_wavelengths": 0.048, "birefringence_at_589_nm": 0.056, "abbe_number": 14, "onset_of_direct_absorption_at_1_per_μm_eV": 3.49, "onset_above_band_gap_eV": 0.24, "onset_of_direct_absorption_at_10_per_μm_eV": 3.81, "direct_absorption_at_589_nm_per_μm": 0, "efficiency_of_an_ideal_solar_cell_0.5_μm_thick_by_direct_absorption_percent": 1.3}, "structure": {"cell": {"a": 6.657, "b": 6.966, "c": 7.64, "alpha": 73.15, "beta": 88.9, "gamma": 75.6}, "sites": [["Bi", "2i", 0.2599, 0.4884, 0.3805], ["Bi", "2i", 0.2657, 0.5389, 0.8719], ["Bi", "2i", 0.4841, 0.0148, 0.7569], ["Nb", "1a", 0, 0, 0], ["Nb", "1b", 0, 0, 0.5], ["O", "2i", 0.0924, 0.9295, 0.7684], ["O", "2i", 0.1036, 0.6978, 0.1264], ["O", "2i", 0.0972, 0.697, 0.5278], ["O", "2i", 0.2752, 0.0392, 0.4337], ["O", "2i", 0.2753, 0.0501, 0.0331], ["O", "2i", 0.4736, 0.3819, 0.689], ["O", "2i", 0.4725, 0.3343, 0.1292]], "relaxed_in": "r²SCAN", "starting_structure": "a guess, made by putting other elements into another crystal's structure, and relaxing or resizing it with learned potentials"}, "ground_state": {"method": "r²SCAN", "program": "dft", "energy_above_hull_meV_per_atom": 0, "magnetic_order": "none"}, "notes_on_the_results": {"notes": ["Every transition is moved up by 0.77 eV, which without the coupling would make the least direct gap 3.78 eV, as in HSE06. The coupling narrows r²SCAN's least direct gap by 0.37 eV, to 2.64 eV, which the shift makes 3.42 eV. It narrows r²SCAN's band gap by 0.26 eV, and the same change turns the 3.51 eV in HSE06 into 3.25 eV.", "The polarisations' onsets lie close together: their spread, from where one reaches 1 per μm to where all do, is 0.08 eV.", "Up to 10 eV, the mean ε₂, smoothed, has a peak of 8.8 at 5.7 eV.", "Without the coupling, by the same functional and shift, absorption would reach 1 per μm at 3.78 eV, which is 0.27 eV above its band gap of 3.51 eV; the index at 589 nm would be 2.50; the Abbe number would be 17.2; a film's efficiency would be 0.2%.", "The remaining notes are on the crystal's structure and ground state.", "Without spin–orbit coupling, a wide gap in r²SCAN of an oxide of Bi is typically within about 10% of the measured edge of absorption."]}, "run_times": {"this_property": ["r²SCAN single point (22 atoms, 36 k-points): 15 s on 4 vCPUs (AMD EPYC).", "HSE06 single point with band energies (22 atoms, 36 k-points, bands at 3 k-points): 42 s on 16 vCPUs (AMD EPYC).", "r²SCAN+SOC single point with band energies (22 atoms, 36 k-points, with a search for the band edges over many further k-points): 34 s on 16 vCPUs (AMD EPYC).", "r²SCAN+SOC single point with independent-particle optics (22 atoms, 48 k-points, 384-point k-mesh for the optics, 158 empty bands): 2.1 h on 16 vCPUs (AMD EPYC).", "r²SCAN single point with independent-particle optics, 2 runs (22 atoms, 79 empty bands): 2.3 min (48 k-points, 384-point k-mesh for the optics) and 5.0 min (60 k-points) on 16 vCPUs (AMD EPYC).", "Together these used 35 vCPU-hours."]}}